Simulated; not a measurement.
{"formula": "K2BiF5", "space_group": "Pnma", "property": "refractive index and optical absorption", "method": {"name": "r²SCAN with spin–orbit coupling, by independent particles, with the shift that would give HSE06's gap without the coupling, and without excitons, local fields or phonons", "program": "dft", "known_error": "In our tests it missed 15 measured gaps of compounds of Tl, Pb or Bi by 0.4 eV on average, mostly too low, and eight refractive indices were 4% too high."}, "notes": ["Each transition is smeared by 0.1 eV, which limits how well an onset is placed.", "The remaining notes are on the crystal's structure and ground state.", "Without spin–orbit coupling, the gap in r²SCAN of a compound of Pb, Bi or Po can be far wider than the real one, as it is in PbTe and Bi₂Te₃.", "With spin–orbit coupling a gap in r²SCAN is usually too narrow, so it needn't be nearer the real one than the gap without."], "caution": "The crystal's structure or ground state is in some doubt; see the notes after the results.", "values": {"refractive_index_at_long_wavelengths": 1.58, "electronic_permittivity": 2.5, "refractive_index_at_589_nm": 1.6, "refractive_index_at_589_nm_by_polarisation": {"along a": 1.58, "along b": 1.61, "along c": 1.61}, "birefringence_at_long_wavelengths": 0.021, "birefringence_at_589_nm": 0.023, "abbe_number": 39, "onset_of_direct_absorption_at_1_per_μm_eV": 5.62, "onset_above_band_gap_eV": 0.11, "onset_of_direct_absorption_at_10_per_μm_eV": 5.8, "direct_absorption_at_589_nm_per_μm": 0, "efficiency_of_an_ideal_solar_cell_0.5_μm_thick_by_direct_absorption_percent": 0.0}, "structure": {"cell": {"a": 11.195, "b": 7.514, "c": 6.617}, "sites": [["K", "8d", 0.1689, 0.0022, 0.0078], ["Bi", "4c", 0.044, 0.25, 0.5682], ["F", "4c", 0.1713, 0.25, 0.3143], ["F", "4c", 0.2189, 0.25, 0.7256], ["F", "4c", 0.4933, 0.25, 0.5967], ["F", "8d", 0.0951, 0.5414, 0.6176]], "relaxed_in": "r²SCAN", "starting_structure": "a calculated one from the Materials Project"}, "ground_state": {"method": "r²SCAN", "program": "dft", "energy_above_hull_meV_per_atom": 0, "magnetic_order": "none"}, "notes_on_the_results": {"notes": ["Every transition is moved up by 0.90 eV, which without the coupling would make the least direct gap 6.19 eV, as in HSE06. The coupling narrows r²SCAN's least direct gap by 0.68 eV, to 4.61 eV, which the shift makes 5.51 eV. It narrows r²SCAN's band gap by 0.68 eV, and the same change turns the 6.19 eV in HSE06 into 5.51 eV.", "The polarisations' onsets lie close together: their spread, from where one reaches 1 per μm to where all do, is 0.06 eV.", "Up to 13 eV, the mean ε₂, smoothed by 0.1 eV, has peaks of 3.3 at 6.0 eV, 3.8 at 7.8 eV and 1.9 at 9.9 eV.", "Without the coupling, by the same functional and shift, absorption would reach 1 per μm at 6.49 eV, which is 0.30 eV above its band gap of 6.19 eV; the spread between polarisations would be 0.38 eV; the index at 589 nm would be 1.58; the Abbe number would be 47.8; a film's efficiency would be 0.0%.", "The remaining notes are on the crystal's structure and ground state.", "Learned potentials relaxed some other structures of this formula and put them higher, and DFT didn't calculate them, so one may still be lower.", "The ground state's band edges weren't searched for again with spin–orbit coupling, so its gap with that may be too wide."]}, "run_times": {"this_property": ["r²SCAN single point (32 atoms, 18 k-points): 16 s on 4 vCPUs (AMD EPYC).", "HSE06 single point with band energies (32 atoms, 12 k-points, bands at 6 k-points): 37 s on 16 vCPUs (AMD EPYC).", "r²SCAN+SOC single point with band energies (32 atoms, 18 k-points, with a search for the band edges over many further k-points): 24 s on 16 vCPUs (AMD EPYC).", "r²SCAN+SOC single point with independent-particle optics (32 atoms, 24 k-points, 648-point k-mesh for the optics, 494 bands): 14 min on 16 vCPUs (AMD EPYC).", "r²SCAN single point with independent-particle optics (32 atoms, 24 k-points, 648-point k-mesh for the optics, 247 bands): 1.9 min on 16 vCPUs (AMD EPYC).", "r²SCAN single point with independent-particle optics (32 atoms, 36 k-points, 18-point k-mesh for the optics, 247 bands, k·p interpolation between the k-points): 1.8 min on 4 vCPUs (AMD EPYC).", "Together these used 4.6 vCPU-hours."]}}